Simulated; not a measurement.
{"formula": "Cu2MnGaSe4", "space_group": "I-4", "property": "lattice thermal conductivity", "of": {"temperature_K": 600}, "method": {"name": "the phonons' Boltzmann equation with three-phonon, four-phonon and isotope scattering but none by electrons or spins, and wave-like tunnelling between branches, on forces from r²SCAN", "program": "The DFT code, phono3py 4.13 and FourPhonon 1.3, with our own scripts for the force constants", "known_error": "In our tests near 300 K, some in PBEsol, crystals that were too anharmonic for this method or had imaginary modes came out at 0.3 to 4 times the measured value."}, "notes": ["The crystal is taken as perfectly ordered, and any mixing of its elements on one kind of site, as in a solid solution, would usually lower the conductivity, and greatly if their masses differ widely.", "An element's sites are numbered in the order in which the structure lists them.", "The supercells' electrons are smeared by 0.2 eV, which weakens any anomaly that comes from the Fermi surface.", "Wavevectors q are in the reciprocal axes of the conventional cell.", "The remaining notes are on the crystal's structure and ground state.", "Without a U, r²SCAN can turn an insulating sulfide or selenide with moments into a metal, as r²SCAN did GaV₄S₈ in our tests, though most such metals had no gap in HSE06 either.", "r²SCAN can give a metal moments that are too large, or that the real one lacks, and can choose the wrong order."], "caution": "Some of these results are doubtful; see the notes after them.", "structure": {"cell": {"a": 5.594, "c": 11.277}, "sites": [["Cu", "2a", 0, 0, 0], ["Cu", "2c", 0, 0.5, 0.25], ["Mn", "2b", 0, 0, 0.5], ["Ga", "2d", 0, 0.5, 0.75], ["Se", "8g", 0.2413, 0.2446, 0.1272]], "relaxed_in": "r²SCAN", "starting_structure": "a calculated one from the Materials Project"}, "values": {"conductivity_W_per_m_K": null}, "ground_state": {"method": "r²SCAN", "program": "dft", "energy_above_hull_meV_per_atom": 11, "magnetic_order": "ferromagnetic"}, "notes_on_the_results": {"notes": ["The conductivity isn't settled, since in displacements as large as thermal motion's at 600 K the cubic forces are 32.9% of the harmonic ones, and we trust force constants of the lattice at rest only up to 30%. Its phonons' widths are on average 4.3% of their frequencies. The fitted force constants give no imaginary phonon.", "The solution itself came to 3.43 W/(m K), as a mean over directions. That and the figures below may be far off, and count as no values. In our tests, crystals that were too anharmonic mostly came out at 0.4 to 0.9 times their measured conductivities, but CuI at 4 times. The force constants were fitted to the forces in 178 randomly displaced supercells, without the long-range forces of Born charges, which need a gap.", "By direction, the solution came to 3.33 W/(m K) in the plane of a and b, and 3.63 along c.", "The forces are those of the ferromagnetic state that was calculated, at 0 K. Heat that the spins carry is left out, and so is their scattering of phonons. That scattering would lower the lattice's part, above all where the spins are disordered. In r²SCAN the crystal has no gap, or one of under 0.1 eV. Heat that electrons carry, which is most of a good metal's, is left out, and so is their scattering of phonons. In our test, InAs, InSb and black phosphorus, whose calculated gaps are under 0.1 eV, came within 13% of their measured conductivities. Cu, TiC and θ-TaN came within 15% of the lattice's part in published calculations that have that scattering, but W was 4 times as high. Al was about 2 to 3.5 times as high as published even without it. TiN, HfN, TaC and NbC, which were checked for their high values, were 4 to 9 times as high as published lattice parts.", "The heat capacity is 1.85 MJ/(m³ K). In displacements as large as classical thermal motion's, the cubic forces are 33% of the harmonic ones. The strongest bonds set that figure, which says little of a loosely held atom. Over all the modes, most of which carry little heat, the phonons' widths are on average 4.3% of their frequencies, and would be 1.9% without four-phonon scattering. Four-phonon collisions make 26% of the scattering of those that carry the heat.", "Half of the heat is carried by phonons below 32 cm⁻¹, and nine tenths below 81, in a spectrum that reaches 239 and whose widest gap runs from 206 to 228. Half is carried by free paths of over 70 nm, in modes that hold 0.59% of the heat capacity. Half is carried by phonons that are faster than 2.1 km/s, and half by those that live longer than 33 ps. These medians follow whichever modes still carry the heat, so more scattering can raise them.", "By frequency, in steps of 20 cm⁻¹ from zero, the shares of the heat are 21, 43, 19, 7, 4 and 3%, with 3% above 120. By branch, counted from the lowest at each wavevector, the first 6 carry 31, 28, 25, 2, 2 and 2%, and the other 18 together 11%.", "These are the 8 modes with the largest shares of the heat on this mesh of 1,210 wavevectors, each with its number of equivalent wavevectors, its frequency, speed and lifetime, and their joint share: branch 3 at q = (1/11, 0, 0), ×4, 21 cm⁻¹, 3.9 km/s, 89 ps, 5.6%; branch 3 at q = (1/11, 0, 1/5), ×8, 34 cm⁻¹, 4.1 km/s, 33 ps, 4.3%; branch 3 at q = (0, 0, 1/5), ×2, 24 cm⁻¹, 4.0 km/s, 110 ps, 4.1%; branch 2 at q = (1/11, 0, 1/5), ×8, 19 cm⁻¹, 2.3 km/s, 89 ps, 3.5%; branch 1 at q = (1/11, 0, 0), ×4, 12 cm⁻¹, 2.2 km/s, 140 ps, 3.1%; branch 2 at q = (1/11, 0, 0), ×4, 13 cm⁻¹, 2.3 km/s, 130 ps, 3.0%; branch 1 at q = (1/11, 0, 1/5), ×8, 13 cm⁻¹, 1.6 km/s, 120 ps, 2.4%; branch 3 at q = (1/11, 1/11, 0), ×4, 32 cm⁻¹, 4.1 km/s, 37 ps, 2.3%. The modes nearest Γ also stand for the longer waves that the mesh misses, so their shares, and those of the lowest frequencies, depend on the mesh. The four-phonon rates are sampled at random, so the lifetime and share of a mode that is scattered mostly that way can be far off.", "It would be 38% higher without four-phonon scattering, the same with one isotope of each element, and the same by relaxation times, which treat every collision as resisting the flow. Tunnelling between modes gives 5% of it, or 0.16 W/(m K), which is left out of the shares of the heat above. Our own correction for the longest sound waves, which phono3py's mesh samples poorly, gives 14% of the conductivity. In grains of 100 nm, whose walls scatter every phonon, it is 2.03 W/(m K), or 59% as much. That includes 0.16 W/(m K) of tunnelling, which was calculated again with the walls' scattering added to the modes' widths. Of the heat in those grains, tunnelling aside, half is carried below 42 cm⁻¹ and nine tenths below 100, and the lowest three branches carry 72%. With tunnelling, the conductivity within such a grain is 2.01 W/(m K) along a, 2.01 along b and 2.06 along c. Tunnelling isn't calculated again for the mean values without four-phonon scattering and with one isotope of each element, but is held at 0.16 W/(m K).", "By the fitted force constants, the lowest optical mode at Γ is 68 cm⁻¹, moving the atoms mostly perpendicular to c, with 45% of its kinetic energy on Cu (27% on Cu2 and 18% on Cu1), 42% on Se and 10% on Mn; and the lowest mode of the waves that double the cell, at q = (1/2, 0, 1/2), is 49 cm⁻¹, with 50% of its kinetic energy on Se, 32% on Cu (21% on Cu1 and 11% on Cu2) and 13% on Ga. A mode can be low because its atoms are heavy, so these shares needn't show which atom is held most loosely.", "At 600 K its phonons are strongly damped. Heat then also shifts their frequencies, which is left out, and can change the value by a third or more.", "A separate calculation of its harmonic spectrum, by frozen waves, found no imaginary mode at its own wavevectors.", "The remaining notes are on the crystal's structure and ground state.", "The Mn ions lie on a symmetry axis and, by a rough count from the net moment, may have their d level partly filled. Uniform strains that split it led to no clearly lower state, but no run started from a Jahn–Teller distortion that alternates from ion to ion. So r²SCAN could have missed a gap that needs such a distortion, or an order of the orbitals or charges."]}, "run_times": {"this_property": ["Drawing of randomly displaced supercells: 2 s on 4 vCPUs (AMD EPYC).", "r²SCAN single point, 182 runs (spin-polarised): from 28 s (24 atoms, 32 k-points) to 2.4 min (32 atoms, 48 k-points) on 16 vCPUs, summing to 2.9 h.", "phono3py and FourPhonon, phonon Boltzmann transport with three-phonon scattering and randomly sampled four-phonon processes, after a fit of force constants to given forces (8 atoms, 1,210 three-phonon q-points): 2.5 min on 16 vCPUs (AMD EPYC).", "Together these used 47 vCPU-hours."]}}